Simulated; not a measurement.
{"step": "CH2NCH* + O* → CH2NC* + OH*", "face": "Cu(111)", "about": "Part of a network of reactions for the thermal atomic layer deposition of Cu on itself. The slab was cut from the crystal at rev-vdW-DF2's lattice (a = 3.608 Å), and is 6.2 Å thick, with its lowest 50% of atoms held. In rev-vdW-DF2's tests of this slab with Cl, CO and an adatom, a finer k-mesh than the energies' moved an energy of adsorption by up to 0.02 eV (1.4%), a wider cell (where the site was the same) by 0.03 eV (2.2%), and more held layers by 0.04 eV (3.0%), where the percentages are of those energies' mean size.", "method": "Plane-wave PAW DFT in our DFT code. rev-vdW-DF2 made the structures and vibrations, from starts that learned potentials proposed, and r²SCAN+rVV10, optB88-vdW and RPBE are single points on those structures. optB88-vdW is close kin to rev-vdW-DF2, so their agreement shows little, and RPBE has no dispersion, so it binds large fragments too weakly. A star marks what is adsorbed. Each fragment is alone in its cell on a clean face, where a film that grows is crowded and rough. Energies are electronic, with no zero-point energy unless they say so. The slab is Cu64, with its lowest 32 atoms held, in a cell of 0.90 nm² by 22.5 Å, with a dipole correction. Its k-mesh is 2×2 shifted for structures and 4×4 shifted for energies, which are extrapolated from a Gaussian smearing of 0.2 eV. Each energy had a search for lower electronic states. rev-vdW-DF2's also tested for a magnet, and the other methods have spin only where it found one. Wavenumbers are with the slab held still, so by the reduced mass the stretch of a bond to one of its atoms is too low, by up to about half where that atom is much the lighter. Reactants and products are each at their lowest found, and apart, from runs that aren't among those timed here. Atoms count as bonded within 1.22 times the sum of their covalent radii plus 0.1 Å, and hollows of different stacking aren't told apart.", "search": "The learned potential PET-MAD began 18 scans and 40 guesses with the bonds half made, and refined the lowest, which it also tried at 24 other places. Another learned potential climbed from 32 copies of the lowest tops. DFT tried 4 of the lowest paths, and a lower one may exist. Moves between sites and conformers are taken to be faster than the step. One calculator jumped between all these structures, which is the likely cause of any warning on its trajectory's energy.", "known_errors": ["Against 15 barriers of small molecules on Ru, Rh, Ir and NiAl, derived from measurements (three are those of functionals that match molecular beams, one of them RPBE), the mean absolute error was 0.41 eV (46% of the mean size) in rev-vdW-DF2, 0.50 (55%) in r²SCAN+rVV10, 0.35 (39%) in optB88-vdW and 0.16 (18%) in RPBE. On average rev-vdW-DF2 put the 7 from the gas 0.56 eV (77%) too low, the 5 splittings on the surface 0.29 eV (31%) too low and the 3 recombinations 0.28 eV (22%) too high. In rev-vdW-DF2, 29 differences between them of over 0.2 eV (0.87 on average) were 58% off, and 86% had the right sign. So rev-vdW-DF2 missed our pass mark (0.2 eV and 25%, with differences under 50% off and 85% right in sign). RPBE met it. Trends between faces are barely tested. No measured case had a halogen, a precursor or a large ligand, or was on Mo or a silicide.", "A random 162 steps were searched again on PET-MAD alone, about three times as hard and from another seed. In rev-vdW-DF2 its top was over 0.1 eV lower (about 14% of a typical barrier) in 24, and that much higher in 11. Only 10 of the lower ones were converged saddles that lead to the products, and those were at most 0.5 eV lower.", "As a test of the program alone, VASP made r²SCAN+rVV10 single points on the same structures for 1099 steps of smaller fragments without spin. Its barriers differed from our DFT code's by a mean 0.004 eV (0.6% of their mean size), and by at most 0.03."], "outcome": "The top is a saddle that was converged on DFT's forces, with a negative curvature along its mode. DFT relaxations from its two sides gave the structures before and after it. Those could stop at 0.05 eV/Å, so either may be a shelf and no true minimum.", "top_above_the_reactants_eV": {"rev-vdW-DF2": 0.64, "r²SCAN+rVV10": 0.75, "optB88-vdW": 0.63, "RPBE": 0.68, "range": "0.12 eV, 18% of their mean size (0.12 eV without RPBE)"}, "reaction_energy_eV": {"rev-vdW-DF2": -0.5, "r²SCAN+rVV10": -0.49, "optB88-vdW": -0.48, "RPBE": -0.67, "range": "0.19 eV, 36% of their mean size (0.02 eV without RPBE)", "signs": "agree"}, "rates": {"about": "By transition-state theory, at kT/h over the highest in free energy of the top and the two sides, with no tunnelling, diffusion or count of equivalent paths. Where two fragments meet, a constant is per site, and is to be multiplied by both coverages. The adsorbate's atoms vibrate harmonically on a rigid slab, with imaginary modes and those under 50 cm⁻¹ raised to that, which understates the entropy of what is loosely bound.", "°C": [200, 300, 400], "forward": {"rev-vdW-DF2_zero_point_change_to_the_top_eV": -0.15, "rev-vdW-DF2_prefactor_over_the_top_at_300_°C_per_s": "2.8e+13", "log10_rate_constant_per_s": {"rev-vdW-DF2": [8.1, 9.1, 9.8], "r²SCAN+rVV10": [7.0, 8.2, 9.1], "optB88-vdW": [8.3, 9.2, 9.9], "RPBE": [7.8, 8.8, 9.6], "range": [1.3, 1.0, 0.8], "range_without_RPBE": [1.3, 1.0, 0.8]}}, "backward": {"rev-vdW-DF2_zero_point_change_to_the_top_eV": -0.1, "rev-vdW-DF2_prefactor_over_the_top_at_300_°C_per_s": "1.1e+12", "log10_rate_constant_per_s": {"rev-vdW-DF2": [0.9, 2.9, 4.2], "r²SCAN+rVV10": [-0.1, 2.0, 3.5], "optB88-vdW": [1.4, 3.2, 4.5], "RPBE": [-1.2, 1.1, 2.7], "range": [2.6, 2.1, 1.8], "range_without_RPBE": [1.5, 1.2, 1.0]}}}, "in_rev-vdW-DF2": {"apart": {"CH2NCH*": "C to 2 Cu; N to 1 Cu", "O*": "O to 3 Cu", "CH2NC*": "C to 3 Cu", "OH*": "O to 3 Cu"}, "along_the_path": {"before": {"eV_against_the_top_on_the_structures_mesh": -0.55, "parting_C1–H2_Å": 1.1, "forming_H2–O7_Å": 2.68, "bonded": "C to 1 Cu (×2); O to 3 Cu"}, "top": {"eV_against_the_top_on_the_structures_mesh": 0.0, "parting_C1–H2_Å": 1.27, "forming_H2–O7_Å": 1.36, "bonded": "C to 1 Cu (×2); O to 3 Cu"}, "after": {"eV_against_the_top_on_the_structures_mesh": -0.64, "parting_C1–H2_Å": 3.13, "forming_H2–O7_Å": 0.97, "bonded": "C to 1 Cu (×2); O to 3 Cu"}}, "at_the_top": {"bonds_to_the_slab_Å": {"C1–Cu(s)": [2.11], "C4–Cu(s)": [2.12], "O7–Cu(s)": [1.95, 1.96, 2.01]}, "own_bonds_Å": {"C1–H2": 1.27, "C1–N3": 1.2, "N3–C4": 1.39, "C4–H5": 1.1, "C4–H6": 1.1}, "bader_charge_e": -0.97, "bader_charges_e": {"C1": 0.58, "H2": 0.45, "N3": -1.32, "C4": 0.24, "H5": 0.06, "H6": 0.06, "O7": -1.03}, "work_function_eV": {"clean": 5.02, "with_it": 4.68}, "d_band_centre_of_the_bonded_atoms_when_clean_eV": -2.44, "largest_move_of_a_slab_atom_Å": 0.23, "wavenumbers_cm-1": "1175i 79 133 146 219 271 279 316 389 398 527 547 894 1024 1087 1140 1303 1406 1957 2979 3038", "structure_Å": "C1 0.00 0.00 2.02; H2 -0.98 0.81 1.96; N3 0.64 -0.91 2.46; C4 1.53 -1.96 2.32; H5 2.50 -1.74 2.79; H6 1.11 -2.89 2.72; O7 -1.94 1.48 1.28; Cu(s) 0.45 0.16 -0.04; Cu(s) 1.76 -2.15 0.22; Cu(s) -2.15 0.03 -0.02; Cu(s) -3.40 2.33 0.18; Cu(s) -0.78 2.40 0.02"}}, "run_times": ["a search for a fragment's poses with the learned potential PET-MAD (70 atoms): 311 s on 16 vCPUs (AMD EPYC).", "a search for a step's saddles with the learned potential PET-MAD (71 atoms): 1,087 s on 16 vCPUs (Intel Xeon).", "rev-vdW-DF2 search for a saddle and its ends in our DFT code, with the learned potential PET-MAD choosing the steps, 2 runs (71 atoms): 558 to 709 s each on 16 vCPUs (AMD EPYC, Intel Xeon).", "rev-vdW-DF2 relaxation of a slab in our DFT code (64 atoms): 33 s on 16 vCPUs (AMD EPYC).", "rev-vdW-DF2 single point on a slab in our DFT code, with a search for lower electronic states, 3 runs (64 to 71 atoms): 61 to 612 s each on 16 vCPUs (AMD EPYC, Intel Xeon).", "r²SCAN+rVV10 single point on a slab in our DFT code, with a search for lower electronic states, 2 runs (64 to 71 atoms): 156 to 632 s each on 16 vCPUs (AMD EPYC, Intel Xeon).", "optB88-vdW single point on a slab in our DFT code, with a search for lower electronic states, 2 runs (64 to 71 atoms): 51 to 71 s each on 16 vCPUs (AMD EPYC).", "RPBE single point on a slab in our DFT code, with a search for lower electronic states, 2 runs (64 to 71 atoms): 42 to 56 s each on 16 vCPUs (AMD EPYC).", "searches for saddles and their ends with a learned potential, and not DFT (71 atoms): 19 s on one shared H100.", "rev-vdW-DF2 force constants of an adsorbate by finite differences in our DFT code, 2 runs (71 atoms): 208 to 268 s each on 16 vCPUs (AMD EPYC)."]}